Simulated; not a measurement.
{"series": "Monolayers with Sb on the site of a cation beside a vacancy on the site of an anion", "what_changes": "the host", "about": "These values are gathered from the members' own records, and the series may have further members that aren't given here. A pair of members is compared in the methods that have both. The methods disagree on it if two put it in opposite orders, each by more than any stated margin, and it's otherwise too close to tell if one is within that margin. Signs are counted likewise. A percentage is null where the mean size is within the margin. Agreement between methods doesn't show that they're right.", "quantities": [{"quantity": "the neutral defect's formation energy, with every element from its own phase, in eV", "methods_and_checks": ["Plane-wave DFT, of single defects or pairs in free-standing monolayers, in cells of 72 to 252 sites at Γ, with no spin–orbit coupling. Each charge's lowest shape and spin was searched for, and charged cells are corrected to a lone defect. HSE06, r²SCAN+rVV10 and rev-vdW-DF2 are relaxed on their own lattices. The screened hybrid, whose exact exchange follows the sheet's screening, is a single point on HSE06's structure. X_Y is X on a site of Y, v a vacancy, ad an adatom and i an interstitial. The levels missed their lab check, by about 15% of the gap against 12 that were measured on substrates, and ordered those no better than chance. HSE06's type of doping was right in 24 of 26 cases. No formation energy was checked against a measurement."], "members": [{"member": "Sb_Mo–v_S in MoS₂", "HSE06": 7.65, "r²SCAN+rVV10": 7.39, "rev-vdW-DF2": 7.2}, {"member": "Sb_W–v_S in WS₂", "HSE06": 7.85, "r²SCAN+rVV10": 7.52, "rev-vdW-DF2": 7.29}, {"member": "Sb_W–v_Se in WSe₂", "HSE06": 6.46, "r²SCAN+rVV10": 6.07, "rev-vdW-DF2": 5.76}, {"member": "Sb_Mo–v_Se in MoSe₂", "HSE06": 6.56, "r²SCAN+rVV10": 6.25, "rev-vdW-DF2": 5.95}, {"member": "Sb_Mo–v_Te in MoTe₂", "note": "At the charge 0 the same atoms were 0.1 eV lower as another defect, in r²SCAN+rVV10, which isn't counted.", "HSE06": 4.57, "r²SCAN+rVV10": 4.35, "rev-vdW-DF2": 4.14}, {"member": "Sb_B–v_N in h-BN", "note": "The defect bends or strains the whole cell, so its energies depend on the cell's size, and a substrate would change them.", "HSE06": 9.12, "r²SCAN+rVV10": 9.04, "rev-vdW-DF2": 8.77}, {"member": "Sb_In–v_Se in InSe", "HSE06": 3.38, "r²SCAN+rVV10": 3.38, "rev-vdW-DF2": 2.87}, {"member": "Sb_Sn–v_S in SnS₂", "HSE06": 2.38, "r²SCAN+rVV10": 2.58, "rev-vdW-DF2": 2.0}, {"member": "Sb_Sn–v_Se in SnSe₂", "note": "A carrier spreads over the cell, so this value depends on the cell's size. In r²SCAN+rVV10 it moves by +0.25 eV from Γ to the zone's boundary.", "HSE06": 1.71, "r²SCAN+rVV10": 1.83, "rev-vdW-DF2": 1.16}, {"member": "Sb_Ga–v_Se in GaSe", "HSE06": 3.51, "r²SCAN+rVV10": 3.41, "rev-vdW-DF2": 3.02}, {"member": "Sb_Ga–v_S in GaS", "HSE06": 3.82, "r²SCAN+rVV10": 3.81, "rev-vdW-DF2": 3.44}, {"member": "Sb_Sn–v_O in SnO", "HSE06": 4.74, "r²SCAN+rVV10": 5.26, "rev-vdW-DF2": 5.07}, {"member": "Sb_Sn–v_S in SnS", "HSE06": 2.56, "r²SCAN+rVV10": 2.66, "rev-vdW-DF2": 2.61}], "agreement": {"margin": 0.1, "all methods": {"on_each_member's_sign": {"agree": 13, "disagree": 0}, "on_each_pair's_order": {"agree": 74, "disagree": 0, "too_close_to_tell": 4}}, "r²SCAN+rVV10 against HSE06": {"on_each_member's_sign": {"agree": 13, "disagree": 0}, "on_each_pair's_order": {"agree": 75, "disagree": 0, "too_close_to_tell": 3}, "mean_difference": -0.0585, "mean_absolute_difference_as_percent_of_the_mean_size": 4.1, "mean_absolute_difference_in_changes_between_members_as_percent_of_their_mean_size": 10.5}, "rev-vdW-DF2 against HSE06": {"on_each_member's_sign": {"agree": 13, "disagree": 0}, "on_each_pair's_order": {"agree": 76, "disagree": 0, "too_close_to_tell": 2}, "mean_difference": -0.387, "mean_absolute_difference_as_percent_of_the_mean_size": 9.0, "mean_absolute_difference_in_changes_between_members_as_percent_of_their_mean_size": 10.3}}}, {"quantity": "the (+1/0) level, in eV above the middle of each method's own gap", "methods_and_checks": ["Plane-wave DFT, of single defects or pairs in free-standing monolayers, in cells of 72 to 252 sites at Γ, with no spin–orbit coupling. Each charge's lowest shape and spin was searched for, and charged cells are corrected to a lone defect. HSE06, r²SCAN+rVV10 and rev-vdW-DF2 are relaxed on their own lattices. The screened hybrid, whose exact exchange follows the sheet's screening, is a single point on HSE06's structure. X_Y is X on a site of Y, v a vacancy, ad an adatom and i an interstitial. The levels missed their lab check, by about 15% of the gap against 12 that were measured on substrates, and ordered those no better than chance. HSE06's type of doping was right in 24 of 26 cases. No formation energy was checked against a measurement."], "members": [{"member": "Sb_Mo–v_S in MoS₂", "note": "HSE06's gap is 2.22 eV. At the charge +1, r²SCAN+rVV10 has another shape or spin than HSE06, and rev-vdW-DF2 starts from that.", "HSE06": -0.93, "screened hybrid": -0.9, "r²SCAN+rVV10": -0.88, "rev-vdW-DF2": -0.79}, {"member": "Sb_W–v_S in WS₂", "note": "HSE06's gap is 2.36 eV.", "HSE06": -1.04, "screened hybrid": -1.01, "r²SCAN+rVV10": -0.95, "rev-vdW-DF2": -0.91}, {"member": "Sb_W–v_Se in WSe₂", "note": "HSE06's gap is 2.08 eV.", "HSE06": -0.95, "screened hybrid": -0.91, "r²SCAN+rVV10": -0.87, "rev-vdW-DF2": -0.82}, {"member": "Sb_Mo–v_Se in MoSe₂", "note": "HSE06's gap is 1.98 eV.", "HSE06": -0.83, "screened hybrid": -0.79, "r²SCAN+rVV10": -0.76, "rev-vdW-DF2": -0.7}, {"member": "Sb_Mo–v_Te in MoTe₂", "note": "HSE06's gap is 1.57 eV. At the charge 0 the same atoms were 0.1 eV lower as another defect, in r²SCAN+rVV10, which isn't counted.", "HSE06": -0.71, "r²SCAN+rVV10": -0.64, "rev-vdW-DF2": -0.66}, {"member": "Sb_B–v_N in h-BN", "note": "HSE06's gap is 5.67 eV.", "HSE06": -1.22, "screened hybrid": -1.11, "r²SCAN+rVV10": -1.54, "rev-vdW-DF2": -1.26}, {"member": "Sb_In–v_Se in InSe", "note": "HSE06's gap is 2.27 eV.", "HSE06": -0.45, "screened hybrid": -0.47, "r²SCAN+rVV10": -0.54, "rev-vdW-DF2": -0.3}, {"member": "Sb_Sn–v_S in SnS₂", "note": "HSE06's gap is 2.52 eV.", "HSE06": 0.63, "screened hybrid": 0.58, "r²SCAN+rVV10": 0.47, "rev-vdW-DF2": 0.38}, {"member": "Sb_Sn–v_Se in SnSe₂", "note": "HSE06's gap is 1.52 eV. A carrier spreads over the cell, so this is a shallow, band-like level whose depth is mostly set by the cell's size, above all in the screened hybrid. In r²SCAN+rVV10 it moves by +0.18 eV from Γ to the zone's boundary.", "HSE06": 0.43, "screened hybrid": 0.46, "r²SCAN+rVV10": 0.24, "rev-vdW-DF2": 0.06}, {"member": "Sb_Ga–v_Se in GaSe", "note": "HSE06's gap is 2.85 eV.", "HSE06": -0.87, "screened hybrid": -0.89, "r²SCAN+rVV10": -0.96, "rev-vdW-DF2": -0.7}, {"member": "Sb_Ga–v_S in GaS", "note": "HSE06's gap is 3.24 eV.", "HSE06": -0.89, "screened hybrid": -0.91, "r²SCAN+rVV10": -0.93, "rev-vdW-DF2": -0.87}, {"member": "Sb_Sn–v_O in SnO", "note": "HSE06's gap is 3.99 eV.", "HSE06": -0.01, "screened hybrid": -0.1, "r²SCAN+rVV10": -0.06, "rev-vdW-DF2": 0.13}, {"member": "Sb_Sn–v_S in SnS", "note": "HSE06's gap is 2.23 eV.", "HSE06": 0.11, "screened hybrid": 0.03, "r²SCAN+rVV10": -0.08, "rev-vdW-DF2": 0.02}]}, {"quantity": "the (0/-1) level, in eV above the middle of each method's own gap", "methods_and_checks": ["Plane-wave DFT, of single defects or pairs in free-standing monolayers, in cells of 72 to 252 sites at Γ, with no spin–orbit coupling. Each charge's lowest shape and spin was searched for, and charged cells are corrected to a lone defect. HSE06, r²SCAN+rVV10 and rev-vdW-DF2 are relaxed on their own lattices. The screened hybrid, whose exact exchange follows the sheet's screening, is a single point on HSE06's structure. X_Y is X on a site of Y, v a vacancy, ad an adatom and i an interstitial. The levels missed their lab check, by about 15% of the gap against 12 that were measured on substrates, and ordered those no better than chance. HSE06's type of doping was right in 24 of 26 cases. No formation energy was checked against a measurement."], "members": [{"member": "Sb_Mo–v_S in MoS₂", "note": "HSE06's gap is 2.22 eV.", "HSE06": 0.05, "screened hybrid": 0.08, "r²SCAN+rVV10": 0.04, "rev-vdW-DF2": -0.01}, {"member": "Sb_W–v_S in WS₂", "note": "HSE06's gap is 2.36 eV.", "HSE06": -0.06, "screened hybrid": -0.03, "r²SCAN+rVV10": -0.03, "rev-vdW-DF2": -0.08}, {"member": "Sb_W–v_Se in WSe₂", "note": "HSE06's gap is 2.08 eV.", "HSE06": -0.1, "screened hybrid": -0.07, "r²SCAN+rVV10": -0.06, "rev-vdW-DF2": -0.1}, {"member": "Sb_Mo–v_Se in MoSe₂", "note": "HSE06's gap is 1.98 eV.", "HSE06": 0.01, "screened hybrid": 0.03, "r²SCAN+rVV10": 0.02, "rev-vdW-DF2": -0.04}, {"member": "Sb_Mo–v_Te in MoTe₂", "note": "HSE06's gap is 1.57 eV. At the charge 0 the same atoms were 0.1 eV lower as another defect, in r²SCAN+rVV10, which isn't counted.", "HSE06": 0.1, "screened hybrid": 0.18, "r²SCAN+rVV10": 0.13, "rev-vdW-DF2": 0.21}, {"member": "Sb_B–v_N in h-BN", "note": "HSE06's gap is 5.67 eV.", "HSE06": 0.84, "screened hybrid": 1.1, "r²SCAN+rVV10": 0.61, "rev-vdW-DF2": 0.69}, {"member": "Sb_In–v_Se in InSe", "note": "HSE06's gap is 2.27 eV.", "HSE06": 0.54, "screened hybrid": 0.46, "r²SCAN+rVV10": 0.42, "rev-vdW-DF2": 0.56}, {"member": "Sb_Sn–v_S in SnS₂", "note": "HSE06's gap is 2.52 eV.", "HSE06": 0.86, "screened hybrid": 0.9, "r²SCAN+rVV10": 0.85, "rev-vdW-DF2": 0.71}, {"member": "Sb_Sn–v_Se in SnSe₂", "note": "HSE06's gap is 1.52 eV. A carrier spreads over the cell at one of the two charges, so this value depends on the cell's size. In r²SCAN+rVV10 it moves by -0.09 eV from Γ to the zone's boundary.", "HSE06": 0.78, "screened hybrid": 0.74, "r²SCAN+rVV10": 0.78}, {"member": "Sb_Ga–v_Se in GaSe", "note": "HSE06's gap is 2.85 eV.", "HSE06": 0.27, "screened hybrid": 0.17, "r²SCAN+rVV10": 0.15, "rev-vdW-DF2": 0.39}, {"member": "Sb_Ga–v_S in GaS", "note": "HSE06's gap is 3.24 eV.", "HSE06": 0.4, "screened hybrid": 0.3, "r²SCAN+rVV10": 0.31, "rev-vdW-DF2": 0.36}, {"member": "Sb_Sn–v_O in SnO", "note": "HSE06's gap is 3.99 eV.", "HSE06": 0.09, "screened hybrid": 0.17, "r²SCAN+rVV10": 0.13, "rev-vdW-DF2": 0.12}, {"member": "Sb_Sn–v_S in SnS", "note": "HSE06's gap is 2.23 eV. At the charge -1 the same atoms were 0.8 eV lower as another defect, in HSE06, which isn't counted."}]}]}